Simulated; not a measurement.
{"formula": "Be2(BO3)(OH)", "space_group": "Pbca", "property": "phonon spectrum", "method": {"name": "harmonic phonons by finite displacements in r²SCAN", "program": "The DFT code for the forces and phonopy 4.13 for the interpolation, with our own scripts for the force constants and sums", "known_error": "In our tests of r²SCAN on insulators without moments, the highest optical frequency at Γ, without any longitudinal shift, was typically 1.3% from the measured one (91 crystals) and the entropy at 298 K 1.2% (62), with nine in ten within about 6 and 4%, but one soft polar mode was 30% too low."}, "notes": ["The force constants are from frozen waves at 8 distinct wavevectors, on a superlattice that is at least 8 Å across.", "The LO–TO splitting is from Born charges and ε∞ found by perturbation theory with r²SCAN.", "On a superlattice under 10 Å across the displacements may be off by 5% or more, since it has few of the long waves on which they rest.", "The sums over the modes are given whether or not the crystal survives to each temperature, and leave out anharmonicity and thermal expansion.", "An instability between the calculated wavevectors could be missed, as could a weak one to a uniform strain.", "The Debye temperature is that of a Debye spectrum with the same mean frequency, and can lie far from the usual one, which rests on the sound waves.", "The dispersion's lines are in the reciprocal axes of the conventional cell, and run from Γ up to the wave that doubles the primitive cell. A point with * is interpolated, which is least sure for the lowest branches, and can make a real mode imaginary. At ζ = 0 the longitudinal modes have their shift for that direction. On a superlattice under 10 Å across, a low mode with * can be off by half or more, as one was in our test of HfVGe. Only the lowest and the highest modes are listed, and … stands for the rest.", "Wavevectors q are in the reciprocal axes of the conventional cell.", "The remaining notes are on the crystal's structure and ground state.", "The gap in r²SCAN is typically 20 to 30% too narrow, by our tests."], "structure": {"cell": {"a": 4.426, "b": 9.762, "c": 12.139}, "sites": [["Be", "8c", 0.2227, 0.2365, 0.068], ["Be", "8c", 0.24, 0.0015, 0.1889], ["H", "8c", 0.0396, 0.186, 0.7237], ["B", "8c", 0.2267, 0.1057, 0.3933], ["O", "8c", 0.0825, 0.6, 0.1026], ["O", "8c", 0.1173, 0.687, 0.4658], ["O", "8c", 0.1187, 0.5368, 0.3125], ["O", "8c", 0.2051, 0.1618, 0.6746]], "relaxed_in": "r²SCAN", "starting_structure": "a calculated one from the Materials Project"}, "values": {"has_imaginary_modes": false, "highest_frequency_cm-1": 3600, "optical_frequencies_at_gamma_cm-1": [89, 103, 110, 128, 140, 155, 156, 157, 161, 169, 178, 179, 179, 182, 183, 187, 197, 214, 218, 226, 230, 251, 252, 254, 263, 269, 272, 276, 282, 285, 293, 306, 312, 313, 315, 321, 325, 328, 334, 338, 344, 354, 367, 368, 371, 373, 381, 383, 391, 407, 407, 418, 425, 440, 440, 441, 442, 447, 452, 459, 462, 478, 490, 509, 514, 514, 537, 537, 558, 573, 575, 581, 587, 587, 595, 601, 610, 618, 619, 627, 642, 647, 647, 648, 656, 656, 657, 664, 669, 682, 685, 690, 692, 695, 695, 712, 712, 716, 717, 729, 730, 737, 739, 740, 746, 749, 749, 751, 761, 761, 764, 764, 769, 770, 770, 774, 779, 780, 781, 790, 790, 800, 808, 810, 813, 817, 818, 820, 822, 825, 826, 827, 828, 830, 830, 838, 841, 851, 855, 859, 868, 881, 889, 889, 903, 913, 924, 924, 941, 1000, 1001, 1013, 1025, 1028, 1041, 1052, 1069, 1162, 1166, 1168, 1177, 1181, 1196, 1198, 1204, 1308, 1309, 1311, 1313, 1324, 1324, 1333, 1337, 1348, 1354, 1382, 1382, 1386, 1389, 1405, 1437, 3512, 3513, 3513, 3513, 3588, 3589, 3591, 3600], "frequencies_at_zone_boundary_cm-1": {"q = (0, 0, 1/2)": [65, 65, 85, 85, 112, 112, 121, 121, 123, 123, 139, 139, 159, 159, 184, 184, 191, 191, 217, 217, 230, 230, 233, 233, 243, 243, 259, 259, 267, 267, 275, 275, 292, 292, 297, 297, 312, 312, 320, 320, 336, 336, 339, 339, 360, 360, 366, 366, 388, 388, 399, 399, 408, 408, 421, 421, 433, 433, 442, 442, 452, 452, 458, 458, 490, 490, 509, 509, 532, 532, 538, 538, 552, 552, 580, 580, 614, 614, 620, 620, 628, 628, 630, 630, 637, 637, 649, 649, 656, 656, 664, 664, 678, 678, 691, 691, 694, 694, 715, 715, 717, 717, 730, 730, 739, 739, 747, 747, 750, 750, 764, 764, 766, 766, 769, 769, 774, 774, 776, 776, 779, 779, 798, 798, 801, 801, 813, 813, 818, 818, 823, 823, 825, 825, 829, 829, 830, 830, 841, 841, 850, 850, 880, 880, 895, 895, 896, 896, 924, 924, 949, 949, 1007, 1007, 1011, 1011, 1038, 1038, 1060, 1060, 1163, 1163, 1172, 1172, 1192, 1192, 1206, 1206, 1315, 1315, 1317, 1317, 1333, 1333, 1342, 1342, 1348, 1348, 1387, 1387, 1405, 1405, 1422, 1422, 3512, 3512, 3513, 3513, 3589, 3589, 3600, 3600], "q = (0, 1/2, 0)": [70, 70, 89, 89, 105, 105, 135, 135, 139, 139, 145, 145, 155, 155, 178, 178, 193, 193, 202, 202, 222, 222, 229, 229, 239, 239, 257, 257, 260, 260, 290, 290, 296, 296, 310, 310, 310, 310, 320, 320, 329, 329, 334, 334, 360, 360, 368, 368, 382, 382, 386, 386, 420, 420, 425, 425, 431, 431, 433, 433, 459, 459, 464, 464, 492, 492, 518, 518, 525, 525, 529, 529, 576, 576, 588, 588, 590, 590, 614, 614, 621, 621, 629, 629, 634, 634, 651, 651, 661, 661, 677, 677, 680, 680, 684, 684, 702, 702, 708, 708, 719, 719, 726, 726, 733, 733, 743, 743, 750, 750, 759, 759, 766, 766, 770, 770, 772, 772, 784, 784, 786, 786, 794, 794, 813, 813, 818, 818, 819, 819, 824, 824, 828, 828, 828, 828, 832, 832, 840, 840, 842, 842, 887, 887, 893, 893, 899, 899, 925, 925, 938, 938, 1002, 1002, 1017, 1017, 1042, 1042, 1056, 1056, 1173, 1173, 1179, 1179, 1184, 1184, 1206, 1206, 1308, 1308, 1310, 1310, 1330, 1330, 1331, 1331, 1351, 1351, 1385, 1385, 1385, 1385, 1445, 1445, 3513, 3513, 3513, 3513, 3588, 3588, 3595, 3595], "q = (0, 1/2, 1/2)": [76, 76, 76, 76, 104, 104, 104, 104, 145, 145, 145, 145, 183, 183, 183, 183, 205, 205, 205, 205, 226, 226, 226, 226, 251, 251, 251, 251, 267, 267, 267, 267, 286, 286, 286, 286, 317, 317, 317, 317, 333, 333, 333, 333, 369, 369, 369, 369, 392, 392, 392, 392, 415, 415, 415, 415, 445, 445, 445, 445, 456, 456, 456, 456, 498, 498, 498, 498, 537, 537, 537, 537, 561, 561, 561, 561, 616, 616, 616, 616, 631, 631, 631, 631, 648, 648, 648, 648, 656, 656, 656, 656, 684, 684, 684, 684, 703, 703, 703, 703, 721, 721, 721, 721, 740, 740, 740, 740, 757, 757, 757, 757, 765, 765, 765, 765, 774, 774, 774, 774, 796, 796, 796, 796, 814, 814, 814, 814, 820, 820, 820, 820, 827, 827, 827, 827, 836, 836, 836, 836, 865, 865, 865, 865, 893, 893, 893, 893, 934, 934, 934, 934, 1009, 1009, 1009, 1009, 1050, 1050, 1050, 1050, 1180, 1180, 1180, 1180, 1188, 1188, 1188, 1188, 1316, 1316, 1316, 1316, 1342, 1342, 1342, 1342, 1346, 1346, 1346, 1346, 1424, 1424, 1424, 1424, 3513, 3513, 3513, 3513, 3593, 3593, 3593, 3593], "q = (1/2, 0, 0)": [141, 141, 146, 146, 156, 156, 166, 166, 175, 175, 189, 189, 195, 195, 214, 214, 216, 216, 230, 230, 275, 275, 284, 284, 286, 286, 292, 292, 293, 293, 300, 300, 312, 312, 315, 315, 339, 339, 346, 346, 359, 359, 360, 360, 372, 372, 376, 376, 386, 386, 397, 397, 407, 407, 409, 409, 425, 425, 437, 437, 447, 447, 462, 462, 462, 462, 475, 475, 493, 493, 499, 499, 522, 522, 545, 545, 562, 562, 571, 571, 620, 620, 620, 620, 652, 652, 665, 665, 674, 674, 675, 675, 690, 690, 690, 690, 700, 700, 701, 701, 711, 711, 720, 720, 731, 731, 735, 735, 738, 738, 742, 742, 750, 750, 759, 759, 760, 760, 766, 766, 771, 771, 775, 775, 780, 780, 801, 801, 805, 805, 809, 809, 828, 828, 835, 835, 845, 845, 856, 856, 861, 861, 865, 865, 886, 886, 896, 896, 905, 905, 913, 913, 1045, 1045, 1051, 1051, 1073, 1073, 1077, 1077, 1159, 1159, 1160, 1160, 1182, 1182, 1183, 1183, 1346, 1346, 1353, 1353, 1354, 1354, 1366, 1366, 1398, 1398, 1408, 1408, 1424, 1424, 1427, 1427, 3559, 3559, 3559, 3559, 3561, 3561, 3563, 3563], "q = (1/2, 0, 1/2)": [144, 144, 144, 144, 152, 152, 152, 152, 184, 184, 184, 184, 211, 211, 211, 211, 226, 226, 226, 226, 270, 270, 270, 270, 288, 288, 288, 288, 303, 303, 303, 303, 317, 317, 317, 317, 330, 330, 330, 330, 365, 365, 365, 365, 376, 376, 376, 376, 388, 388, 388, 388, 409, 409, 409, 409, 434, 434, 434, 434, 452, 452, 452, 452, 471, 471, 471, 471, 489, 489, 489, 489, 539, 539, 539, 539, 566, 566, 566, 566, 619, 619, 619, 619, 659, 659, 659, 659, 674, 674, 674, 674, 689, 689, 689, 689, 705, 705, 705, 705, 713, 713, 713, 713, 732, 732, 732, 732, 740, 740, 740, 740, 754, 754, 754, 754, 763, 763, 763, 763, 772, 772, 772, 772, 796, 796, 796, 796, 803, 803, 803, 803, 835, 835, 835, 835, 846, 846, 846, 846, 863, 863, 863, 863, 898, 898, 898, 898, 905, 905, 905, 905, 1048, 1048, 1048, 1048, 1075, 1075, 1075, 1075, 1161, 1161, 1161, 1161, 1182, 1182, 1182, 1182, 1349, 1349, 1349, 1349, 1359, 1359, 1359, 1359, 1403, 1403, 1403, 1403, 1426, 1426, 1426, 1426, 3559, 3559, 3559, 3559, 3562, 3562, 3562, 3562], "q = (1/2, 1/2, 0)": [148, 148, 148, 148, 160, 160, 160, 160, 188, 188, 188, 188, 220, 220, 220, 220, 227, 227, 227, 227, 244, 244, 244, 244, 275, 275, 275, 275, 306, 306, 306, 306, 317, 317, 317, 317, 341, 341, 341, 341, 367, 367, 367, 367, 380, 380, 380, 380, 391, 391, 391, 391, 414, 414, 414, 414, 426, 426, 426, 426, 447, 447, 447, 447, 465, 465, 465, 465, 506, 506, 506, 506, 535, 535, 535, 535, 562, 562, 562, 562, 633, 633, 633, 633, 641, 641, 641, 641, 680, 680, 680, 680, 686, 686, 686, 686, 699, 699, 699, 699, 717, 717, 717, 717, 738, 738, 738, 738, 741, 741, 741, 741, 751, 751, 751, 751, 760, 760, 760, 760, 776, 776, 776, 776, 784, 784, 784, 784, 818, 818, 818, 818, 832, 832, 832, 832, 847, 847, 847, 847, 867, 867, 867, 867, 888, 888, 888, 888, 908, 908, 908, 908, 1054, 1054, 1054, 1054, 1065, 1065, 1065, 1065, 1167, 1167, 1167, 1167, 1178, 1178, 1178, 1178, 1348, 1348, 1348, 1348, 1360, 1360, 1360, 1360, 1409, 1409, 1409, 1409, 1419, 1419, 1419, 1419, 3560, 3560, 3560, 3560, 3561, 3561, 3561, 3561], "q = (1/2, 1/2, 1/2)": [152, 152, 152, 152, 157, 157, 157, 157, 198, 198, 198, 198, 204, 204, 204, 204, 230, 230, 230, 230, 243, 243, 243, 243, 285, 285, 285, 285, 306, 306, 306, 306, 321, 321, 321, 321, 325, 325, 325, 325, 377, 377, 377, 377, 379, 379, 379, 379, 394, 394, 394, 394, 408, 408, 408, 408, 434, 434, 434, 434, 436, 436, 436, 436, 484, 484, 484, 484, 485, 485, 485, 485, 552, 552, 552, 552, 554, 554, 554, 554, 636, 636, 636, 636, 639, 639, 639, 639, 680, 680, 680, 680, 682, 682, 682, 682, 705, 705, 705, 705, 715, 715, 715, 715, 740, 740, 740, 740, 741, 741, 741, 741, 752, 752, 752, 752, 753, 753, 753, 753, 781, 781, 781, 781, 782, 782, 782, 782, 826, 826, 826, 826, 827, 827, 827, 827, 851, 851, 851, 851, 858, 858, 858, 858, 899, 899, 899, 899, 902, 902, 902, 902, 1058, 1058, 1058, 1058, 1062, 1062, 1062, 1062, 1170, 1170, 1170, 1170, 1176, 1176, 1176, 1176, 1351, 1351, 1351, 1351, 1357, 1357, 1357, 1357, 1412, 1412, 1412, 1412, 1417, 1417, 1417, 1417, 3560, 3560, 3560, 3560, 3560, 3560, 3560, 3560]}, "dispersion_cm-1": {"(ζ, 0, 0)": {"ζ = 0": [0, 0, 0, 89, 103, 110, 128, 140, 155, 156, 157, 161, 169, 178, 179, 179, 182, "…", 3532, 3588, 3589, 3591, 3600], "ζ = 1/4*": [99, 101, 130, 143, 146, 146, 149, 161, 164, 165, 175, 175, 175, 182, 196, "…", 3541, 3580, 3582, 3582, 3587], "ζ = 1/2": [141, 141, 146, 146, 157, 157, 166, 166, 175, 175, 189, 189, 195, 195, 214, 214, 216, 216, 230, 230, 275, 275, 284, 284, 286, 286, 292, 292, 293, 293, "…", 1424, 1424, 1427, 1427, 3559, 3559, 3559, 3559, 3561, 3561, 3563, 3563]}, "(0, ζ, 0)": {"ζ = 0": [0, 0, 0, 89, 103, 110, 128, 140, 155, 156, 157, 161, 169, 178, 179, 179, 182, "…", 3513, 3513, 3588, 3589, 3591, 3600], "ζ = 1/4*": [39, 46, 55, 85, 110, 119, 128, 136, 146, 152, 154, 158, 158, 167, 168, "…", 3513, 3588, 3589, 3592, 3599], "ζ = 1/2": [70, 70, 89, 89, 105, 105, 135, 135, 139, 139, 145, 145, 155, 155, 178, 178, 193, 193, 202, 202, 222, 222, 229, 229, 239, 239, 257, 257, 260, 260, "…", 1445, 1445, 3513, 3513, 3513, 3513, 3588, 3588, 3595, 3595]}, "(0, 0, ζ)": {"ζ = 0": [0, 0, 0, 89, 103, 110, 128, 140, 155, 156, 157, 161, 169, 179, 179, 179, 182, 183, "…", 3513, 3513, 3588, 3591, 3600, 3600], "ζ = 1/4*": [37, 43, 46, 98, 112, 113, 124, 127, 130, 135, 148, 161, 161, 167, 181, "…", 3513, 3513, 3588, 3591, 3600, 3600], "ζ = 1/2": [65, 65, 85, 85, 112, 112, 121, 121, 123, 123, 139, 139, 159, 159, 184, 184, 191, 191, 217, 217, 230, 230, 233, 233, 243, 243, 259, 259, 267, 267, "…", 1422, 1422, 3512, 3512, 3513, 3513, 3589, 3589, 3600, 3600]}}, "density_of_states": {"bin_width_cm-1": 200, "percent_of_modes": [8, 19, 14, 24, 14, 8, 6, 2, 0, 0, 0, 0, 0, 0, 0, 0, 0, 4]}, "mean_frequency_cm-1": 785, "mean_frequency_by_element_cm-1": {"Be": 693, "H": 1735, "B": 936, "O": 556}, "debye_temperature_of_the_mean_frequency_K": 1506, "widest_gap_cm-1": 2057, "branch_groups": [{"branches": 152, "range_cm-1": [0, 957], "kinetic_energy_percent": {"O": 56, "Be": 30}}, {"branches": 8, "range_cm-1": [1001, 1079], "kinetic_energy_percent": {"O": 75, "Be": 19}}, {"branches": 8, "range_cm-1": [1158, 1212], "kinetic_energy_percent": {"H": 78}}, {"branches": 16, "range_cm-1": [1307, 1455], "kinetic_energy_percent": {"B": 69, "O": 26}}, {"branches": 8, "range_cm-1": [3512, 3600], "kinetic_energy_percent": {"H": 94}}], "zero_point_energy_meV_per_atom": 146.0, "vibrational_free_energy_meV_per_atom": {"50 K": 146, "100 K": 146, "200 K": 143, "298 K": 136, "600 K": 91, "1000 K": -14}, "vibrational_entropy_J_per_K_mol_atoms": {"50 K": 0.2, "100 K": 1.3, "200 K": 4.8, "298 K": 8.7, "600 K": 19.7, "1000 K": 30.2}, "isochoric_heat_capacity_J_per_K_mol_atoms": {"50 K": 0.7, "100 K": 2.8, "200 K": 7.7, "298 K": 12.0, "600 K": 19.0, "1000 K": 22.0}, "isochoric_specific_heat_at_298_K_J_per_g_K": 1.02, "mean_on_site_force_constant_N_per_m": {"Be": 281, "H": 272, "B": 681, "O": 431}, "rms_displacement_along_one_axis_at_298_K_Å": {"Be": 0.074, "H": 0.144, "B": 0.069, "O": 0.078}, "rms_displacement_along_one_axis_at_0_K_Å": {"Be": 0.058, "H": 0.128, "B": 0.051, "O": 0.054}, "rms_displacement_by_axis_at_298_K_Å": {"Be": {"a": 0.068, "b": 0.077, "c": 0.076}, "H": {"a": 0.146, "b": 0.142, "c": 0.144}, "B": {"a": 0.059, "b": 0.074, "c": 0.071}, "O": {"a": 0.069, "b": 0.084, "c": 0.081}}}, "ground_state": {"method": "r²SCAN", "program": "dft", "energy_above_hull_meV_per_atom": 0, "magnetic_order": "none"}, "notes_on_the_results": {"notes": ["The optical frequencies at Γ are without the shift of the longitudinal modes, which takes none above the highest.", "The zone's boundary is listed only where a wave doubles the cell. The softest mode there has 69% of its kinetic energy on O, 19% on Be and 11% on B."]}, "run_times": {"this_property": ["r²SCAN single point, 219 runs: from 9 s (64 atoms, 32 k-points) to 95 s (128 atoms, 16 k-points) on 16 vCPUs, summing to 2.0 h.", "r²SCAN DFPT permittivity and Born charges with their ground state (64 atoms, 20 k-points, further k-points of its own for the field's response): 31 s on 16 vCPUs (AMD EPYC).", "phonopy, phonon spectrum and thermal properties from given force constants (64 atoms): 51 s on 4 vCPUs (Intel Xeon).", "phonopy, phonon density of states from given force constants (64 atoms): 6 s on 4 vCPUs (Intel Xeon).", "phonopy, phonon dispersion from given force constants (64 atoms): 5 s on 4 vCPUs (Intel Xeon).", "Together these used 32 vCPU-hours."]}}